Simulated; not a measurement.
{"formula": "Rh8Pt2Al", "space_group": "C2/m", "property": "electric field gradients and quadrupole couplings", "method": {"name": "r²SCAN", "program": "dft", "known_error": "These runs use's own PAW data, which differ from the ground state's."}, "notes": ["The gradients are for atoms at rest. Vzz is the tensor's principal value of largest size. A coupling is the size of eQVzz/h, for the isotope's tabulated quadrupole moment Q (Stone, IAEA, INDC(NDS)-0833, 2021). A site's number counts its element's sites in the structure's order.", "Spin–orbit coupling is left out, which can move the gradients at and beside Pt. In our tests it moved some heavy elements' by next to nothing, and Bi's in Bi₂Se₃ by over half.", "We haven't compared a gradient at Pt with measurement, so the known error doesn't cover it."], "caution": "Some of these results are doubtful; see the notes after them.", "values": {"sites": {"Rh1": {"Vzz_1e21_V_per_m2": -2.04, "asymmetry": 0.56}, "Rh2": {"Vzz_1e21_V_per_m2": 1.69, "asymmetry": 0.07}, "Rh3": {"Vzz_1e21_V_per_m2": 2.01, "asymmetry": 0.14}, "Rh4": {"Vzz_1e21_V_per_m2": -0.94, "asymmetry": 0.43}, "Pt": {"Vzz_1e21_V_per_m2": -1.9, "asymmetry": 0.39, "Vzz_axis": "at 58° to its shortest bond (to Rh)"}, "Al": {"Vzz_1e21_V_per_m2": 0.16, "asymmetry": 0.64, "isotope": "27Al", "quadrupole_coupling_size_MHz": 0.558, "highest_NQR_line_MHz": 0.157}}}, "structure": {"cell": {"a": 13.774, "b": 3.83, "c": 6.039, "beta": 105.18}, "sites": [["Rh", "4i", 0.0885, 0, 0.4497], ["Rh", "4i", 0.179, 0, 0.9124], ["Rh", "4i", 0.3657, 0, 0.8212], ["Rh", "4i", 0.4567, 0, 0.2705], ["Pt", "4i", 0.2751, 0, 0.361], ["Al", "2a", 0, 0, 0]], "relaxed_in": "r²SCAN", "starting_structure": "a calculated one from the Alexandria database"}, "ground_state": {"method": "r²SCAN", "program": "dft", "energy_above_hull_meV_per_atom": 40, "magnetic_order": "none"}, "notes_on_the_results": {"notes": ["At Pt, a coarser mesh of k-points changes the gradient by 7%.", "By Löwdin's projections in the DFT code, Pt's d orbitals hold 8.86 electrons, and dxy + dx²−y² − (dxz + dyz)/2 − dz² is −0.01, with z along the axis of Vzz. These counts move charge from anions to cations, so they compare only between sites with like neighbours, and to about 0.03 electron. A positive imbalance makes Vzz more positive, but uneven p orbitals, which aren't counted, often outweigh it.", "The gradient at Pt is what is left of large parts that cancel.", "At Rh1, Rh2, Rh3, Rh4 and Al, a coarser mesh of k-points may change the gradient by up to a quarter, or by 0.04 × 10²¹ V/m² where it is small."]}, "run_times": {"this_property": ["r²SCAN single point with electric field gradients (11 atoms, 1,375 k-points): 36 s on 16 vCPUs (Intel Xeon).", "r²SCAN single point with electric field gradients on a coarser k-mesh as a check (11 atoms, 600 k-points): 75 s on 4 vCPUs (Intel Xeon).", "r²SCAN single point (11 atoms, 600 k-points): 17 s on 16 vCPUs (AMD EPYC).", "Together these used 19 vCPU-minutes."]}}